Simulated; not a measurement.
{"formula": "C10H8I4N2Pd", "space_group": "P2_1/c", "property": "orbital make-up of the electronic states", "method": {"name": "r²SCAN+rVV10, with Löwdin's projections of the states", "program": "our DFT code", "known_error": "In our tests on 61 crystals, our DFT code and VASP agreed within 0.05 eV on a centre and 1 point on a share nine times in ten, but another choice of orbitals often changes a share by 10 to 60% of itself, and typically moves a centre by 0.1 eV, or by 0.3 for an early metal's d and 0.7 for a metal's p."}, "notes": ["Our DFT code projects the states on free atoms' orbitals, made orthogonal by Löwdin's method, and our own script averages over energy, so counts and shares are approximate.", "A shell's centre is the mean energy of the middle 80% of its filled states, over all its element's atoms, and its marks are the means around their 10% and 90% points. Its count includes its share of the bonds, so a formally empty shell has one too.", "Energies are from the valence-band top, and states are counted down to −12 eV. A shell may have gaps between its marks, so its centre is a mean and needn't be a level. Weight in a distant band can pull a mark far out, and the centre too.", "The shares of the highest filled and the lowest empty state are means over any states that are degenerate with them. Those within 0.3 eV can differ, since a flatter band nearby can outweigh that state.", "The rest of the states lies in shells that aren't named, such as most elements' outer s, or in no orbital, as between the atoms. Most metals' empty p shells aren't projected on, so their neighbours' counts and shares take in part of that weight.", "These states are calculated without spin–orbit coupling, which would split I 5p.", "The remaining notes are on the crystal's structure and ground state.", "In a crystal of molecules, the gap in r²SCAN+rVV10 was typically 35 to 45% narrower than by G₀W₀ in our tests.", "With spin–orbit coupling a gap in r²SCAN+rVV10 is usually too narrow, so it needn't be nearer the real one than the gap without."], "caution": "Some of these results are doubtful; see the notes after them.", "values": {"filled_shells": {"N 2p": {"electrons_per_atom": 3.5, "centre_eV": -5.94, "lower_mark_eV": -10.9, "upper_mark_eV": -2.4}, "H 1s": {"electrons_per_atom": 0.7, "centre_eV": -6.65, "lower_mark_eV": -10.8, "upper_mark_eV": -4.1}, "Pd 4d": {"electrons_per_atom": 8.9, "centre_eV": -1.86, "lower_mark_eV": -4.7, "upper_mark_eV": -0.5}, "C 2p": {"electrons_per_atom": 2.8, "centre_eV": -5.57, "lower_mark_eV": -10.1, "upper_mark_eV": -2.0}, "I 5p": {"electrons_per_atom": 5.1, "centre_eV": -1.51, "lower_mark_eV": -4.1, "upper_mark_eV": -0.3}}, "shares_within_0.3_eV_of_the_valence_band_top_percent": {"I 5p": 72, "Pd 4d": 22, "C 2p": 3, "the rest": 2}, "shares_within_0.3_eV_of_the_conduction_band_bottom_percent": {"Pd 4d": 38, "I 5p": 30, "N 2p": 14, "C 2p": 5, "H 1s": 1, "the rest": 12}, "shares_of_the_highest_filled_state_percent": {"I 5p": 72, "Pd 4d": 22, "C 2p": 3, "the rest": 2}, "shares_of_the_lowest_empty_state_percent": {"Pd 4d": 39, "I 5p": 27, "N 2p": 14, "C 2p": 5, "H 1s": 2, "the rest": 13}}, "structure": {"cell": {"a": 7.944, "b": 12.354, "c": 8.77, "beta": 98.39}, "sites": [["N", "4e", 0.1952, 0.106, 0.0324], ["H", "4e", 0.053, 0.235, 0.9325], ["H", "4e", 0.2938, 0.1367, 0.4643], ["H", "4e", 0.3546, -0.0136, 0.1349], ["H", "4e", 0.3895, 0.6034, 0.3249], ["Pd", "2a", 0, 0, 0], ["C", "4e", 0.1783, 0.2093, 0.9857], ["C", "4e", 0.3144, 0.2194, 0.5034], ["C", "4e", 0.3478, 0.0702, 0.0987], ["C", "4e", 0.4727, 0.2428, 0.0712], ["C", "4e", 0.4898, 0.136, 0.1207], ["I", "4e", 0.0461, 0.5207, 0.212], ["I", "4e", 0.313, 0.656, 0.8982]], "relaxed_in": "r²SCAN+rVV10", "starting_structure": "a measured one from the Crystallography Open Database"}, "ground_state": {"method": "r²SCAN+rVV10", "program": "our DFT code", "energy_above_hull_meV_per_atom": 292, "magnetic_order": "none"}, "notes_on_the_results": {"notes": ["What a shell has below the lowest energy that is counted, as in the 2s bands of N, O and F, is left out, so its count can be short. That limit may run through a band here, so the marks and centres of N 2p, H 1s and C 2p may depend on it.", "The remaining notes are on the crystal's structure and ground state.", "The ground state's band edges weren't searched for again with spin–orbit coupling, so its gap with that may be too wide."]}, "run_times": {"this_property": ["Our DFT code, r²SCAN+rVV10 single point with density of states (50 atoms, 36 k-points, 245-point k-mesh for the density of states): 2.5 min on 16 vCPUs (Intel Xeon)."]}}